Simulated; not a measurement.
{"formula": "SrFeTa2N4", "space_group": "Cmcm", "property": "magnetic ground state among collinear orders", "method": {"name": "r²SCAN", "program": "dft", "known_error": "On metals of V to Ni other than oxides and halides in our tests, it told rightly whether a magnet has a net moment or is an antiferromagnet in 82 of 96, made strong magnets' net moments 14% too large on average, and gave moments to 13 of 22 that have no magnetic order. Its competing phases and elements may have used any of our builds. Put on one zero, their energies agreed within 0.13 meV per atom in nine of ten, but about one magnetic run in fifty ended in another state."}, "notes": ["The moments are spins alone, and a site's is that within a sphere whose radius is about 0.4 of its atom's shortest bond.", "A label such as N3 counts that element's sites, in the structure's order.", "The values with spin–orbit coupling rest on a further run, with no atom moved and the spins started along c. All the others leave it out.", "Plain r²SCAN's moments in the antiferromagnetic metals that we tested were about right where the measured ones are large, but 1 to 2 μB too high where those are about 2 μB or less. Plain r²SCAN also gives moments, small or large, to many metals that have no magnetic order.", "r²SCAN puts the magnetic metals Cr, Fe and Co too low in energy beside many of their compounds, so this crystal's energy above the hull may be too high."], "caution": "Some of these results are doubtful; see the notes after them.", "structure": {"cell": {"a": 3.159, "b": 10.895, "c": 10.858}, "sites": [["Sr", "4c", 0, 0.1065, 0.25], ["Fe", "4c", 0, 0.8388, 0.25], ["Ta", "8f", 0, 0.3693, 0.0528], ["N", "4a", 0, 0, 0], ["N", "4c", 0, 0.4336, 0.25], ["N", "8f", 0, 0.2667, 0.6052]], "relaxed_in": "r²SCAN", "starting_structure": "a calculated one from the Alexandria database"}, "values": {"magnetic_order": "antiferromagnetic", "kind_of_order_is_decided_in_this_method": true, "net_moment_μB_per_formula_unit": 0.0, "site_moments_μB": {"Fe": [1.92, -1.92], "N3": [0.03, -0.03]}, "with_spin_orbit": {"sizes_of_spin_moments_μB": {"Fe": 1.92}}, "without_it_on_the_same_k_points": {"sizes_of_spin_moments_μB": {"Fe": 1.92}}, "list_of_orders": [{"order": "spins opposed in all of the Fe–Fe pairs at 3.16 Å, half at 5.67 Å, half at 5.98 Å and half at 6.47 Å", "energy_meV_per_magnetic_atom": -116}, {"order": "the ground state's order (spins opposed in all of the Fe–Fe pairs at 3.16 Å, half at 5.67 Å, half at 5.98 Å and none at 6.47 Å)", "energy_meV_per_magnetic_atom": -114}, {"order": "spins opposed in all of the Fe–Fe pairs at 3.16 Å, half at 5.67 Å, half at 5.98 Å and all at 6.47 Å", "energy_meV_per_magnetic_atom": -112}, {"order": "parallel spins (2.4 μB on Fe)", "energy_meV_per_magnetic_atom": 0}]}, "ground_state": {"method": "r²SCAN", "program": "dft", "energy_above_hull_meV_per_atom": 132}, "notes_on_the_results": {"notes": ["By their coarse meshes of k-points, the list's energies can be several meV off.", "Spins are opposed in all of the Fe–Fe pairs at 3.16 Å. The spins form (110) layers 1.0 to 2.1 Å apart, two up and two down.", "This is the lowest state found from 20 collinear starts. The list's distances and energies, per Fe, are from rougher runs with fewer k-points, on one structure close to the final one. With the two compared states relaxed and with the full k-points, this state lies 65 meV per Fe below parallel spins. The order that is lowest in the list ends 0.9 meV per Fe above this one. The list leaves out further states, from +18.9 up.", "In its magnetic order, a distortion strains the crystal by up to 0.2% and shifts atoms by up to 0.02 Å, which is averaged out in the structure that is given.", "The ground state's bands, in r²SCAN, touch or overlap only slightly, and that functional can close a real gap."]}}